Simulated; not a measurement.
{"formula": "Ca6AsP2Br3", "space_group": "C2/m", "property": "effective masses", "method": {"name": "r²SCAN+rVV10 without spin–orbit coupling or phonons, as the bare bands' conductivity masses, averaged over each edge's carriers at 300 K", "program": "The DFT code and BoltzTraP2 26.3.1", "known_error": "In our tests against HSE06 with spin–orbit coupling, r²SCAN's mean masses were 8% off for the electrons of 12 semiconductors and 13% off for the holes of nine, which were mostly too light."}, "notes": ["A carrier's mass is the harmonic mean over directions.", "The distance to the next band is the least at one k-point, among the states within 0.1 eV of the edge.", "Coordinates of k are in the reciprocal axes of the conventional cell.", "The remaining notes are on the crystal's structure and ground state.", "The gap in r²SCAN+rVV10 is typically 20 to 30% too narrow, by our tests."], "structure": {"cell": {"a": 7.335, "b": 12.704, "c": 7.38, "beta": 109.33}, "sites": [["Ca", "4i", 0.2694, 0, 0.793], ["Ca", "8j", 0.2381, 0.1692, 0.2068], ["As", "2a", 0, 0, 0], ["P", "4g", 0, 0.3334, 0], ["Br", "2d", 0, 0.5, 0.5], ["Br", "4h", 0, 0.1673, 0.5]], "relaxed_in": "r²SCAN+rVV10", "starting_structure": "a calculated one from the Alexandria database"}, "values": {"electron_mass_mₑ": 0.47, "electron_masses_by_direction_mₑ": {"along a": 0.46, "along b": 0.46, "normal to the ab plane": 0.5}, "electron_density_of_states_mass_mₑ": 1.2, "effective_density_of_conduction_states_at_300_K_per_cm3": 3.1e+19, "conduction_bottom_at": "zone-boundary point k = (0.5, 0.5, −0.5)", "distance_to_the_next_conduction_band_eV": 0.54, "hole_mass_mₑ": 2.0, "hole_masses_by_direction_mₑ": {"along b": 1.7, "along a": 1.7, "normal to the ab plane": 3.2}, "hole_density_of_states_mass_mₑ": 2.9, "effective_density_of_valence_states_at_300_K_per_cm3": 1.2e+20, "valence_top_at": "Γ", "distance_to_the_next_valence_band_eV": 0.0}, "ground_state": {"method": "r²SCAN+rVV10", "program": "dft", "energy_above_hull_meV_per_atom": 4, "magnetic_order": "none"}, "notes_on_the_results": {"notes": ["Two bands meet at the valence top, to within 5 meV."]}, "run_times": {"this_property": ["r²SCAN+rVV10 single point with band energies, 6 runs (12 atoms, 3×3×3 k-mesh): from 11 s (bands at 129 k-points) to 45 s (bands at 289 k-points) on 16 vCPUs (Intel Xeon), summing to 2.1 min.", "BoltzTraP2, band interpolation and Boltzmann transport (12 atoms, 6 bands, 704 irreducible k-points): 29 s on 4 vCPUs (AMD EPYC).", "Together these used 36 vCPU-minutes."]}}